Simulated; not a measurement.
{"formula": "La3Si2", "space_group": "P4/mbm", "property": "a structure, formation energy and energy above competing phases from up to four learned potentials", "method": {"name": "a look by learned potentials, starting from the crystal as relaxed in r²SCAN", "program": "UPET 0.3.1; MACE 0.3.16; ASE 3.30", "run_in": "the learned potential PET-OMATPES", "as_run": ["Learned potentials relaxed the crystal again, with its symmetry kept, so the structure and all values here come from their relaxations and not from DFT's. They give no moments and no gap. This is PET-OMATPES's structure."], "in_general": "Up to four learned potentials, and not DFT, relax the crystal, its elements and its likeliest competing phases: PET-MAD 1.6 and PET-OMATPES, which learned r²SCAN, and PET-OMat and MACE-MPA-0, which learned PBE. The first that suits it gives the values. None has dispersion or tells magnetic orders apart. For nine in ten dense, nonmagnetic crystals, volume was within 1% of r²SCAN's, and energy above competing phases within 25 meV per atom. ASE relaxes each structure, and our own scripts compare their energies. A gas is taken as a solid, with a fixed correction to r²SCAN's gas in the potentials that learned that functional."}, "notes": ["potential | learned from | space group | volume (Å³ per atom) | formation energy (eV per atom) | height above the lowest mixture (meV per atom)", "Fixed settings of the potentials' relaxations of a crystal and its competing phases, unless a run says otherwise: BFGS moves the atoms and the cell together, in steps of up to 0.15 Å, until the forces are under 0.003 eV/Å or ten energies in a row lie within 0.04 meV per atom. It stops after 300 steps, or fewer in a cell of over 20 atoms, and has then settled only if its energy moved by under 2 meV per atom in the last fifth of those steps."], "caution": "Some of these results are doubtful; see the notes after them.", "structure": {"cell": {"a": 7.954, "c": 4.471}, "sites": [["La", "2a", 0, 0, 0], ["La", "4h", 0.1763, 0.6763, 0.5], ["Si", "4g", 0.3915, 0.8915, 0]], "relaxed_in": "r²SCAN", "starting_structure": "a calculated one from the Materials Project"}, "values": {"volume_in_a_learned_potential_at_its_own_relaxed_structure_in_Å³_per_atom": 28.14, "formation_energy_in_a_learned_potential_at_its_own_relaxed_structures_in_eV_per_atom": -0.712, "energy_above_competing_phases_in_a_learned_potential_at_its_own_relaxed_structures_in_meV_per_atom": 8}, "notes_on_the_results": {"notes": ["Learned potentials relaxed the crystal again, with its symmetry kept, so the structure and all values here come from their relaxations and not from DFT's. They give no moments and no gap. This is PET-OMATPES's structure.", "Relaxed La₃Si₂: space group P4/mbm, 10 atoms in the primitive cell, 28.14 Å³ per atom, 5.58 g/cm³", "{\"group\": \"P4/mbm\", \"cell\": {\"a\": 7.954, \"c\": 4.447}, \"sites\": [[\"La\", \"2a\", 0, 0, 0], [\"La\", \"4h\", 0.1757, 0.6757, 0.5], [\"Si\", \"4g\", 0.3912, 0.8912, 0]]}", "Neighbours: La1 has 4 Si at 3.23 Å and 8 La at 3.68 Å. La2 has 6 Si (4 at 3.22 and 2 at 3.29 Å) and 5 La (4 at 3.68 and 1 at 3.95 Å). Si has 1 Si at 2.45 Å and 8 La (4 at 3.22, 2 at 3.23 and 2 at 3.29 Å).", "PET-OMATPES | r²SCAN | P4/mbm | 28.14 | −0.712 | 8", "PET-OMat | PBE | P4/mbm | 27.98 | −0.628 | 3", "MACE-MPA-0 | PBE | P4/mbm | 27.75 | −0.646 | 0", "Each potential's energies are on its own scale. It relaxed the elements too, and the listed phases that were likeliest to compete: 9 compounds of other formulas. In PET-OMATPES the energy above these competing phases is 8 meV per atom, which is the height above the mixture.", "PET-MAD is left out, since it learned from calculations without spin. Given the above, the following numbers count as no result, and can be far off. PET-MAD gave a volume of 27.68 Å³ per atom, a formation energy of −0.700 eV per atom and a height of 21 meV per atom above the lowest mixture.", "In PET-OMATPES, the lowest mixture is 70% La₄Si₃ (structure by analogy, space group I-43d) and 30% La₂Si (from Alexandria, space group P-62m), by atoms. In PET-OMat and MACE-MPA-0, it is 64% La₅Si₃ (from the Materials Project, space group I4/mcm) and 36% La₅Si₄ (from the Materials Project, space group P4_12_12), by atoms. In PET-MAD, it is 53% La₅Si₃ (from the Materials Project, space group I4/mcm) and 47% La₄Si₃ (structure by analogy, space group I-43d), by atoms.", "Relaxing the crystal took 12 steps in PET-OMATPES (from PET-MAD's result), 8 steps in PET-OMat and 13 steps in MACE-MPA-0."]}, "run_times": {"this_calculation": ["The learned potentials MACE-MPA-0, PET-MAD, PET-OMat and PET-OMATPES, relaxation in each, 14 runs: from 20 s (9 atoms) to 87 s (36 atoms) on 4 vCPUs, summing to 7.8 min."]}}